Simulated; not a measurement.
{"formula": "WOCl4", "space_group": "I4", "property": "an error bar on a formation energy", "method": {"name": "BEEF-vdW's ensemble, starting from the crystal as relaxed in r²SCAN+rVV10", "program": "VASP 6.6.1", "settings": {"compare": "elements"}, "run_in": "BEEF-vdW", "as_run": ["Energies in BEEF-vdW, by VASP. Each spread is one standard deviation over its ensemble of functionals, with the structures and densities held.", "The crystal was relaxed again in BEEF-vdW, without spin, as its ground state had no moments, and its volume grew by 17.8%."], "by_quantity": ["formation energy: BEEF-vdW, with its ensemble's spread"], "in_general": "The crystal, its elements and competing phases are relaxed in BEEF-vdW, a trained functional with an ensemble of variants (Wellendorff et al., 2012). Of our 124 nonmagnetic compounds, 65% had a measured enthalpy within one spread. BEEF-vdW's formation enthalpies were 0.18 eV per atom too shallow for insulators, 0.12 for carbides, nitrides and borides, and about right for intermetallics. The spread misses errors that all variants share, as in NiO. VASP gives the energies, their parts, forces and stresses, and ASE makes the ensemble's members from the parts. Our own scripts step the structures to their minima, take differences between phases, and work out the members' spread and shares."}, "notes": ["Energies in BEEF-vdW, by VASP. Each spread is one standard deviation over its ensemble of functionals, with the structures and densities held.", "It wasn't set against any competing phase."], "caution": "Some of these results are doubtful; see the notes after them.", "structure": {"cell": {"a": 8.429, "c": 3.901}, "sites": [["W", "2a", 0, 0, 0], ["O", "2a", 0, 0, 0.4438], ["Cl", "8c", 0.0705, 0.7396, 0.9256]], "relaxed_in": "r²SCAN+rVV10", "starting_structure": "a measured one from the Crystallography Open Database"}, "values": {"formation_energy_in_BEEF-vdW_in_eV_per_atom": "-1.324 (relaxed again to an a axis 6% longer than its ground state's)", "spread_of_the_formation_energy_over_BEEF-vdW's_ensemble_in_eV_per_atom": "0.197 (relaxed again to an a axis 6% longer than its ground state's)"}, "notes_on_the_results": {"notes": ["The crystal was relaxed again in BEEF-vdW, without spin, as its ground state had no moments, and its volume grew by 17.8%.", "Formation energy: −1.324 eV per atom, with a spread of 0.197, from bcc W (space group Im-3m), O₂ molecules and Cl₂ molecules.", "In BEEF-vdW the crystal relaxed again to an a axis 6% longer than its ground state's. So a difference from a value for the ground state's structure may be partly the structure's."], "on_the_method": {"uncertainty_of_the_calculation": {"formation energy": "0.2 eV per atom"}}}, "run_times": {"this_calculation": ["VASP, BEEF-vdW single point (6 atoms, 45 k-points, light settings): 16 s on 16 vCPUs (Intel Xeon).", "The learned potential PET-OMat, finite-difference Hessian to precondition DFT's relaxation, 3 runs (6 atoms): 10 to 12 s each on 4 vCPUs (AMD EPYC), summing to 33 s.", "VASP, BEEF-vdW relaxation, 3 runs (6 atoms): from 66 s (45 k-points, 3 steps) to 2.1 min (45 k-points, 7 steps) on 16 vCPUs, summing to 4.8 min.", "VASP, BEEF-vdW single point with its error ensemble, 4 runs: from 21 s (1 atom, 19×19×19 k-mesh) to 4.4 min (2 atoms, 1 k-point, spin-polarised) on 16 vCPUs, summing to 8.5 min.", "Together these used 3.7 vCPU-hours."]}}